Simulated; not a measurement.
{"formula": "C7H5BrO3", "space_group": "P-1", "property": "point defect", "of": {"defect": "C vacancy", "site": ["C", "2i", 0.261, 0.1702, 0.6035]}, "method": {"name": "r²SCAN+rVV10 supercell at one k-point, searched from several starting structures in PBEsol, corrected for its size, and set against HSE06's band edges", "program": "VASP 6.6.1, with our DFT code for the band edges and the permittivity, and pydefect 0.10.1 for the correction"}, "notes": ["Only the nearest neighbours are listed, so longer bonds may be left out.", "The remaining notes are on the crystal's structure and ground state.", "In a crystal of molecules, the gap in r²SCAN+rVV10 was typically 35 to 45% narrower than by G₀W₀ in our tests."], "caution": "Some of these results are doubtful; see the notes after them.", "structure": {"cell": {"a": 6.879, "b": 6.967, "c": 8.009, "alpha": 82.38, "beta": 74.04, "gamma": 71.19}, "sites": [["C", "2i", 0.0253, 0.3672, 0.2205], ["C", "2i", 0.046, 0.2883, 0.3946], ["C", "2i", 0.0872, 0.1441, 0.7288], ["C", "2i", 0.1082, 0.807, 0.3121], ["C", "2i", 0.1306, 0.7377, 0.477], ["C", "2i", 0.243, 0.2454, 0.436], ["C", "2i", 0.261, 0.1702, 0.6035], ["H", "2i", 0.1035, 0.087, 0.8585], ["H", "2i", 0.1633, 0.5302, 0.927], ["H", "2i", 0.2814, 0.7007, 0.5101], ["H", "2i", 0.3747, 0.3325, 0.2141], ["H", "2i", 0.4126, 0.1356, 0.6343], ["O", "2i", 0.1601, 0.6017, 0.8096], ["O", "2i", 0.1771, 0.4032, 0.1074], ["O", "2i", 0.4156, 0.2743, 0.3229], ["Br", "2i", 0.3472, 0.8336, 0.1332]], "relaxed_in": "r²SCAN+rVV10", "starting_structure": "a measured one from the Crystallography Open Database"}, "values": {"stable_charges": null, "transition_levels": null, "formation_energy_with_fermi_level_at_valence_band_top_eV": null, "formation_energy_with_fermi_level_in_mid_gap_eV": null}, "ground_state": {"method": "r²SCAN+rVV10", "program": "our DFT code", "energy_above_hull_meV_per_atom": 201, "magnetic_order": "none"}, "notes_on_the_results": {"notes": ["Charges from +4 to −2 were calculated, in a supercell of 96 atoms whose images lie 9.9 Å apart. There, at one mean-value k-point, away from Γ, VASP relaxed 19 defect structures with PBEsol, and then, with r²SCAN+rVV10, the best at each charge that the defect held. A relaxation stops, often at its first step in the second functional, once it is predicted to gain under 4 meV more in the first or 8 meV in the second, and that gain is counted. One that runs out of steps may have up to 50 meV left. The size correction (after Kumagai and Oba) uses a static permittivity of 2.4 to 4.4 by axis. Of two sites it is on the one that is lowest at a charge of 0, by 0.19 eV in PBEsol. Its other charges were started only there, and on another site its levels may differ. Of the seven sites that C has, only three were calculated.", "The band edges are HSE06's, by our DFT code, 3.6 eV apart. Aligned by the mean electrostatic potential, HSE06's valence-band top lies 0.40 eV below r²SCAN+rVV10's, and its conduction-band bottom 0.40 eV above r²SCAN+rVV10's, whose gap is 2.81 eV with the supercell's settings. Unless it is said below, a deep level stays put while those edges move, so its depth changes by that edge's shift.", "The defect's levels aren't settled, since at a charge of +4, +3 and +2 the whole cell rearranged. Started from the same rearrangement, the perfect supercell gains nothing that matters in PBEsol, so the rearrangement is the defect's own, and reaches too far for this cell.", "The study goes on without counting those runs of the defect, so none of the numbers below is settled. That leaves no calculated state at a charge of +4 and +3, though one there may be stable. It may lie far lower, so any formation energy below may be far too high, and any charge beyond those that were calculated is a guess. As the Fermi level rises through the gap, the defect's charge goes from 0 to −1. (0/−1) lies 3.30 eV above the valence-band top and 0.31 eV below the conduction-band bottom.", "At a charge of 0, one H atom nearby moves 2.5 Å, into the empty site, and then has 1 C at 1.11 Å, and 3 atoms have between them formed 1 C–H bond of 1.11 Å and 1 C–C bond of 1.50 Å. At a charge of −1, with one unpaired electron and 64% of the atoms' spin on three C, one H atom nearby moves 2.6 Å, into the empty site, and then has 1 C at 1.10 Å, and 3 atoms have between them formed 1 C–H bond of 1.10 Å and 1 C–C bond of 1.50 Å.", "Formation energy, not settled: 1.56 eV with the Fermi level in mid-gap (1.56 eV at the valence-band top and 1.24 eV at the conduction-band bottom), with a chemical potential, counted from the element at 0 K, of 0.00 eV for C, in equilibrium with elemental C, solid (H₃O)Br from the Materials Project and solid (H₃O)Br·2H₂O from the Materials Project. By these energies the crystal can't form from Br₂, H₂ and O₂ at 1000 K and 1 bar (−1.08 eV for Br, −0.71 eV for H and −1.10 eV for O), so, of the growths that its competing phases allow, the one that needs the least of those gases is taken, whether or not it is the best. These energies put the crystal 201 meV per atom above its competing phases of other formulas, so it is taken as level with them, which narrows the chemical potentials' range or fixes them.", "At a charge of −1 the defect can capture a hole from the valence-band top, which frees 3.30 eV. Its luminescence isn't settled, since its levels aren't, so these numbers are only for information. The atoms then move, by 4.4 amu^½ Å in mass-weighted distance, and give 0.69 eV to phonons, so the emission peaks at 2.61 eV. Of that relaxation, 0.09 eV is the correction for the cell's size, mostly for the ions' polarisation beyond it. The motion and its forces are only those within the cell. By the forces that set off that motion, the phonons' mean energy is 123 meV, and so the Huang–Rhys factor is 5.6. That makes the band 0.69 eV wide at half its height in the cold, and 0.69 eV at 300 K. The two states' parabolas cross 2.5 eV up, which is the classical barrier to capture without light. Any error in HSE06's gap passes into these energies.", "At a charge of +4, +3, +2 and −2 at least one starting structure didn't settle, or rearranged the whole cell, and is left out. It didn't settle on every site, so a lower one may have been missed.", "These further numbers aren't settled. A state at a charge of +4 isn't counted, since the whole cell rearranged. If it is counted, then by r²SCAN+rVV10's own states, at +4, +2, +1, 0, −1 and −2, the uncounted state at a charge of +4 misses being stable by 5.07 eV. A carrier in a wide orbital is counted from its band edge there, and moves with it from r²SCAN to HSE06. The energy of so spread a hole depends on the cell. At its one k-point, the perfect crystal's highest filled level lies 0.04 eV below the valence-band top."], "on_the_method": {"known_error": "This sort of defect wasn't checked systematically, but donors' levels deeper than 0.1 eV were 0.4 eV from measured ones on average, and anion vacancies' 0.6 eV; formation energies were 0.5 eV off for Schottky and Frenkel pairs, nearly all in halides, and a like calculation of neutral oxygen vacancies was 0.8 eV off."}}, "run_times": {"this_property": ["Our DFT code, r²SCAN single point, 2 runs (32 atoms): 5 s (36 k-points) and 13 s (120 k-points) on 16 vCPUs (AMD EPYC).", "Our DFT code, r²SCAN single point with band energies, 4 runs (32 atoms): from 8 s (36 k-points, bands at 15 k-points) to 12 s (36 k-points, bands at 146 k-points) on 16 vCPUs, summing to 40 s.", "Our DFT code, HSE06 single point with band energies (32 atoms, 36 k-points, bands at 3 k-points): 3.0 min on 16 vCPUs (Intel Xeon).", "Our DFT code, r²SCAN DFPT Γ-point phonons, permittivity and Born charges with their ground state (32 atoms, 48 k-points, further k-points of its own for the field's response): 69 s on 16 vCPUs (Intel Xeon).", "pydefect, finite-size charge corrections, 22 runs: 2 to 3 s each on 4 vCPUs, summing to 50 s.", "Its runs, timed or not, include those on the perfect crystal, and any on an element, but not those behind its hull of competing phases."]}}